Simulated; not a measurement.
{"formula": "Ti2Pd9Sb", "space_group": "P4/mmm", "property": "orbital make-up of the electronic states", "method": {"name": "r²SCAN, with Löwdin's projections of the states", "program": "our DFT code", "known_error": "In our tests on 61 crystals, our DFT code and VASP agreed within 0.05 eV on a centre and 1 point on a share nine times in ten, but another choice of orbitals often changes a share by 10 to 60% of itself, and typically moves a centre by 0.1 eV, or by 0.3 for an early metal's d and 0.7 for a metal's p."}, "notes": ["Our DFT code projects the states on free atoms' orbitals, made orthogonal by Löwdin's method, and our own script averages over energy, so counts and shares are approximate.", "A shell's centre is the mean energy of the middle 80% of its filled states, over all its element's atoms, and its marks are the means around their 10% and 90% points. Its count includes its share of the bonds, so a formally empty shell has one too.", "Energies are from the Fermi level, and states are counted down to −12 eV, or −17 for Ti 3d, Sb 5s and Sb 5p. A shell may have gaps between its marks, so its centre is a mean and needn't be a level. Weight in a distant band can pull a mark far out, and the centre too.", "Densities of states are of both spins, and are converged to about 5%, except beside narrow peaks and in dips. Those at the Fermi level are averaged over about 0.1 eV, so beside a steep edge they take in its tail.", "The rest of the states lies in shells that aren't named, such as most elements' outer s, or in no orbital, as between the atoms. Most metals' empty p shells aren't projected on, so their neighbours' counts and shares take in part of that weight.", "These states are calculated without spin–orbit coupling, which would split Sb 5p."], "structure": {"cell": {"a": 3.933, "c": 11.836}, "sites": [["Ti", "2g", 0, 0, 0.3368], ["Pd", "1c", 0.5, 0.5, 0], ["Pd", "2e", 0, 0.5, 0.5], ["Pd", "2h", 0.5, 0.5, 0.3379], ["Pd", "4i", 0, 0.5, 0.1776], ["Sb", "1a", 0, 0, 0]], "relaxed_in": "r²SCAN", "starting_structure": "a calculated one from the Alexandria database"}, "values": {"filled_shells": {"Ti 3d": {"electrons_per_atom": 2.6, "centre_eV": -2.85, "lower_mark_eV": -5.2, "upper_mark_eV": -0.7}, "Pd 4d": {"electrons_per_atom": 9.3, "centre_eV": -3.38, "lower_mark_eV": -5.2, "upper_mark_eV": -1.4}, "Sb 5s": {"electrons_per_atom": 1.6, "centre_eV": -10.07, "lower_mark_eV": -11.7, "upper_mark_eV": -2.2}, "Sb 5p": {"electrons_per_atom": 3.2, "centre_eV": -4.74, "lower_mark_eV": -6.7, "upper_mark_eV": -0.7}}, "states_at_the_fermi_level_per_eV_per_atom": 0.4, "mean_states_per_eV_per_atom_in_ranges_from_the_fermi_level": {"−1.5 to 0 eV": 0.65, "−0.3 to 0 eV": 0.24, "0 to 0.3 eV": 0.54, "0 to 1.5 eV": 1.02}, "shares_at_the_fermi_level_percent": {"Pd 4d": 40, "Ti 3d": 28, "Sb 5p": 21, "the rest": 11}, "states_at_the_fermi_level_per_eV_per_atom_of_its_element": {"Ti 3d": 0.67, "Pd 4d": 0.21, "Sb 5s": 0.018, "Sb 5p": 1.03}}, "ground_state": {"method": "r²SCAN", "program": "our DFT code", "energy_above_hull_meV_per_atom": 22, "magnetic_order": "none"}, "notes_on_the_results": {"notes": ["Within 1.5 eV of the Fermi level the density of states, per eV and atom and averaged over about 0.1 eV, is highest (2.06) at +0.85 eV. It stays above half of that from +0.58 to +1.23 eV. Within 1.5 eV of the Fermi level it is lowest (0.19) at −0.25 eV."]}, "run_times": {"this_property": ["Our DFT code, r²SCAN single point with density of states (12 atoms, 243 k-points, 1,734-point k-mesh for the density of states): 23 s on 16 vCPUs (AMD EPYC)."]}}